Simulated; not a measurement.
{"formula": "ScCl3", "space_group": "R-3", "property": "the formation energy and the cohesive energy", "method": {"name": "the RPA on formation and cohesion, starting from the crystal as relaxed in r²SCAN+rVV10", "program": "VASP 6.6.1", "as_run": ["VASP calculated the energy by the RPA, with exact exchange, on r²SCAN's orbitals, for the structure that r²SCAN+rVV10 relaxed, and moved no atom."], "by_quantity": ["formation energy, cohesive energy: RPA"], "in_general": "Exact exchange plus correlation in the random-phase approximation (RPA), on r²SCAN's orbitals, for the relaxed crystal, its elements and most free atoms, without vibrations. It takes metals and magnets. In our tests it missed 41 measured formation enthalpies by 0.05 eV per atom on average, and r²SCAN by 0.07. Twelve light insulators' cohesive energies were 0.1 to 0.4 eV per atom below the measurements in Goldzak et al. (2022). VASP gives the exchange and correlation energies. In a second check, our DFT code repeats them for the crystal and most elements, but no free atom. Our own scripts combine and extrapolate runs with several cutoffs, k-meshes, boxes and frozen cores.", "caveats": ["The error is judged from the changes with the k-mesh and from tests against a second program. The cohesive energy's error also has an allowance for the free atoms, which is largest, and partly a guess, for an open d shell. Both errors leave out the RPA's own error.", "The RPA's orbitals, r²SCAN's and not PBEsol's, were chosen here partly because they matched measured energies and volumes slightly better, in tests that may have included this crystal."]}, "notes": ["VASP calculated the energy by the RPA, with exact exchange, on r²SCAN's orbitals, for the structure that r²SCAN+rVV10 relaxed, and moved no atom.", "The error is judged from the changes with the k-mesh and from tests against a second program. The cohesive energy's error also has an allowance for the free atoms, which is largest, and partly a guess, for an open d shell. Both errors leave out the RPA's own error. Between two forms of one formula the elements cancel, which usually leaves an error of 0.01 to 0.025 eV per atom. The calculations went as far as 27 k-points for ScCl₃, with reduced cutoffs on the finest mesh."], "values": {"formation_energy_by_the_RPA_in_eV_per_atom": -2.39, "cohesive_energy_by_the_RPA_in_eV_per_atom": 4.25}, "structure": {"cell": {"a": 6.346, "c": 17.579}, "sites": [["Sc", "6c", 0, 0, 0.1665], ["Cl", "18f", -0.0005, 0.3555, 0.5803]], "relaxed_in": "r²SCAN+rVV10", "starting_structure": "a measured one from the Crystallography Open Database"}, "notes_on_the_results": {"notes": ["Formation energy by the RPA: −2.39 ± 0.03 eV per atom, from hcp Sc (space group P6_3/mmc) and Cl₂ molecules, whose energies were found beforehand. Solid Sc is as r²SCAN+rVV10 relaxed it.", "r²SCAN+rVV10 itself gives a formation energy of −2.510 eV per atom.", "Cohesive energy by the RPA: 4.25 ± 0.08 eV per atom, from free atoms, without zero-point motion. For comparison, it gives 3.9 ± 0.3 for hcp Sc and 1.16 for Cl₂ molecules, in eV per atom.", "r²SCAN+rVV10 itself gives a cohesive energy of 4.55 eV per atom. On the same structure as the RPA, exact exchange alone gives 3.1 eV per atom."], "on_the_method": {"uncertainty_of_the_calculation": {"formation energy": "0.03 eV per atom", "cohesive energy": "0.08 eV per atom"}}}, "run_times": {"this_calculation": ["Choice of k-meshes: 1 s on 4 vCPUs (AMD EPYC).", "VASP, r²SCAN ground state, 4 runs (8 atoms): from 24 s (2×2×2 k-mesh) to 1.7 min (6×6×6 k-mesh) on 16 vCPUs (AMD EPYC), summing to 3.3 min.", "VASP, RPA@r²SCAN total energy with its ground state (8 atoms, 2×2×2 k-mesh, 460 eV cutoff, all bands, 307 eV response cutoff): 34 min on 32 vCPUs (Intel Xeon).", "VASP, RPA@r²SCAN total energy at reduced cutoffs with its ground state (8 atoms, 2×2×2 k-mesh, 380 eV cutoff, bands to 220 eV, 150 eV response cutoff): 4.8 min on 16 vCPUs (Intel Xeon).", "VASP, RPA@r²SCAN total energy at reduced cutoffs with its ground state, 2 runs (8 atoms, 380 eV cutoff, bands to 220 eV, 150 eV response cutoff): 3.9 min (16 k-points) and 7.8 min (3×3×3 k-mesh) on 32 vCPUs (AMD EPYC).", "Together these used 27 vCPU-hours."]}}